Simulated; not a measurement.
{"formula": "YFeAl4", "space_group": "P2_1/m", "property": "magnetic ground state among collinear orders", "method": {"name": "r²SCAN", "program": "dft", "known_error": "On metals of V to Ni other than oxides and halides in our tests, it told rightly whether a magnet has a net moment or is an antiferromagnet in 82 of 96, made strong magnets' net moments 14% too large on average, and gave moments to 13 of 22 that have no magnetic order. Its competing phases and elements may have used any of our builds. Put on one zero, their energies agreed within 0.13 meV per atom in nine of ten, but about one magnetic run in fifty ended in another state."}, "notes": ["The moments are spins alone, and a site's is that within a sphere whose radius is about 0.4 of its atom's shortest bond.", "r²SCAN puts the magnetic metals Cr, Fe and Co too low in energy beside many of their compounds, so one that has been made can seem unstable, most of all where that element is among its competing phases.", "Plain r²SCAN's moments in the antiferromagnetic metals that we tested were about right where the measured ones are large, but 1 to 2 μB too high where those are about 2 μB or less. Plain r²SCAN also gives moments, small or large, to many metals that have no magnetic order."], "caution": "Some of these results are doubtful; see the notes after them.", "structure": {"cell": {"a": 4.107, "b": 6.486, "c": 8.064, "beta": 103.5}, "sites": [["Y", "2e", 0.3923, 0.25, 0.7617], ["Fe", "2e", 0.6913, 0.25, 0.4522], ["Al", "2a", 0, 0, 0], ["Al", "2e", 0.5716, 0.25, 0.1536], ["Al", "4f", 0.1639, 0.0531, 0.3708]], "relaxed_in": "r²SCAN", "starting_structure": "a calculated one from the Alexandria database"}, "values": {"magnetic_order": "antiferromagnetic", "kind_of_order_is_decided_in_this_method": true, "net_moment_μB_per_formula_unit": 0.0, "site_moments_μB": {"Fe": [1.86, -1.86]}, "list_of_orders": [{"order": "spins opposed in all of the Fe–Fe pairs at 3.95 Å, none at 4.01 Å, none at 6.68 Å and none at 7.88 Å", "energy_meV_per_magnetic_atom": -55}, {"order": "spins opposed in all of the Fe–Fe pairs at 3.95 Å, none at 4.01 Å, none at 6.68 Å and all at 7.88 Å", "energy_meV_per_magnetic_atom": -51}, {"order": "spins opposed in half of the Fe–Fe pairs at 3.95 Å, all at 4.01 Å, all at 6.68 Å and half at 7.88 Å", "energy_meV_per_magnetic_atom": -31}, {"order": "the ground state's order (spins opposed in half of the Fe–Fe pairs at 3.95 Å, all at 4.01 Å, none at 6.68 Å and none at 7.88 Å)", "energy_meV_per_magnetic_atom": -19.9}, {"order": "parallel spins", "energy_meV_per_magnetic_atom": 0}]}, "ground_state": {"method": "r²SCAN", "program": "dft", "energy_above_hull_meV_per_atom": 98}, "notes_on_the_results": {"notes": ["By their coarse meshes of k-points, the list's energies can be several meV off.", "The crystal's relaxation began in space group Cmcm with 12 atoms in the primitive cell, and didn't keep that symmetry.", "Another structure of this formula, one from Alexandria in space group Pmma, lies 56 meV per atom below the crystal.", "Spins are parallel out to 3.76 Å, and opposed in all of the Fe–Fe pairs at 4.08 Å and in all at 4.11 Å. The spins form alternating (102) layers, 2.5 Å apart.", "This is the lowest state found from 14 collinear starts. The list's distances and energies, per Fe, are from rougher runs with fewer k-points, on the structure relaxed from parallel spins. With the two compared states relaxed and with the full k-points, this state lies 104 meV per Fe below parallel spins. The order that is lowest in the list was relaxed too, and ended clearly higher. The list leaves out further states, from −18.8 up.", "This order ends lower than in the list, after a relaxation that strains the crystal by up to 3.0% and shifts atoms by up to 0.15 Å."]}}